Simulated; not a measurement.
{"formula": "Co2TiSi", "space_group": "Fm-3m", "property": "relaxed structure and ground state", "method": {"name": "r²SCAN+D3", "program": "dft", "in_general": "The crystal is relaxed with density functional theory in a plane-wave PAW code, using r²SCAN+D3, with spin. That is r²SCAN, a meta-GGA functional, with the D3(BJ) correction for dispersion forces. DFT starts from a learned potential's guess (PET-MAD or PET-OMat) where that lies near the starting structure, and from the starting structure too where the guess goes far. A few collinear magnetic orders are tried wherever a moment survives, and the relaxation keeps the starting symmetry unless such an order lowers it. All this is at 0 K, for perfectly ordered crystals, without zero-point energy, spin–orbit coupling or a Hubbard U. D3 adds an attraction between pairs of atoms, whose strength goes by their elements and their numbers of neighbours. It is used with Becke–Johnson damping and without its three-body term. D4 has one, but its pair terms differ too, since they depend on charges and have other fitted numbers. In the binding between layers, chains or molecules, that difference outweighed the triples in about half of 38 crystals that we compared. For some elements the pairs' strength can change abruptly with the number of neighbours, which put steps of up to 75 meV per atom in the energies of their measured crystals as we scaled the cells. Such steps turned up with Cr, Mn, Fe, Co, Ni, Ge, Mo, Tc, Ru, Pd, In, Sn, W, Re, Tl and Pb, though seldom with some of them.", "caveats": ["r²SCAN puts the magnetic metals Cr, Fe and Co too low in energy beside many of their compounds, so one that has been made can seem unstable, most of all where that element is among its competing phases. In our tests, the formation energies of CoSb, Co₂P, Zr₂Co, HfCo₂, FeGe, FeSi and Cr₃Si lay about 0.1 to 0.2 eV per atom above measured ones, but those of Pt's alloys with Cr or Fe (CrPt₃, FePt, FePt₃ and Fe₃Pt) lay about as far below."]}, "notes": ["r²SCAN puts the magnetic metals Cr, Fe and Co too low in energy beside many of their compounds, so one that has been made can seem unstable, most of all where that element is among its competing phases. In our tests, the formation energies of CoSb, Co₂P, Zr₂Co, HfCo₂, FeGe, FeSi and Cr₃Si lay about 0.1 to 0.2 eV per atom above measured ones, but those of Pt's alloys with Cr or Fe (CrPt₃, FePt, FePt₃ and Fe₃Pt) lay about as far below.", "The dispersion term of r²SCAN+D3 can change abruptly with an atom's number of neighbours. As we scaled measured crystals' cells, this put steps of up to 15 meV per atom in the energies of some with Co. We didn't check this crystal or its elements' references for such a step. One could make its cell and energy wrong."], "values": {"volume_Å3_per_atom": 11.47, "density_g_per_cm3": 7.01, "formation_energy_eV_per_atom": -0.73, "band_gap_eV": 0.0, "magnetic_order": "ferromagnetic", "net_spin_moment_μB_per_formula_unit": 2.0, "largest_atomic_spin_moment_μB": 1.16}, "structure": {"cell": {"a": 5.684}, "sites": [["Co", "8c", 0.25, 0.25, 0.25], ["Ti", "4a", 0, 0, 0], ["Si", "4b", 0.5, 0.5, 0.5]], "relaxed_in": "r²SCAN+D3", "starting_structure": "a calculated one from the Materials Project", "before_relaxation": {"space_group": "Fm-3m", "cell": {"a": 5.716}, "sites": [["Co", "8c", 0.25, 0.25, 0.25], ["Ti", "4a", 0, 0, 0], ["Si", "4b", 0.5, 0.5, 0.5]]}}, "notes_on_the_results": {"notes": ["Relaxed Co₂TiSi: space group Fm-3m, 4 atoms in the primitive cell, 11.47 Å³ per atom, 7.01 g/cm³", "Neighbours: Co has 4 Ti at 2.46 Å, 4 Si at 2.46 Å and 6 Co at 2.84 Å. Ti has 8 Co at 2.46 Å and 6 Si at 2.84 Å. Si has 8 Co at 2.46 Å and 6 Ti at 2.84 Å.", "Formation energy: −0.730 eV per atom, from ferromagnetic fcc Co (space group Fm-3m; r²SCAN+D3 puts this form 24 meV per atom lower than hcp Co), ω-Ti (space group P6/mmm; r²SCAN+D3 puts this form 22 meV per atom lower than hcp Ti) and Si (space group Fd-3m).", "Magnetism: ferromagnetic, with a net moment of 2.00 μB per formula unit (μ₀M = 0.508 T). The moments within atomic spheres, whose radii are about 0.4 of each atom's shortest bond and so grow with it, are Co 1.16, Ti −0.11 μB.", "This is the lowest state found from eight collinear starts. On the structure relaxed from parallel spins, rougher runs with fewer k-points give the states these energies in meV per Co, by the share of Co–Co pairs that are opposed: parallel, 0; 1/6 at 2.84 Å, +76; 1/3 at 2.84 Å, +143; half at 2.84 Å, +154. With each relaxed and with the full k-points, the best other state of short period lies 145 meV per Co higher. An order that turns over less often, as with two layers up and two down, or unevenly, as with one spin in four, lies closer to parallel spins, at +76 meV per Co in the rougher runs, but isn't counted as the best other state. The list leaves out further states, from +187 up.", "Band gap (r²SCAN+D3): none, so it is a metal. Its electrons could fill whole bands, but these overlap the next by at least 0.96 eV. The density of states at the Fermi level, averaged over about 0.1 eV, is 0.20 per eV per atom. Its spin polarisation is 100%, in favour of the majority spin. It is a half-metal: the minority spin has a gap of 1.29 eV, with the Fermi level 0.66 eV above the gap's lower edge."]}, "run_times": {"this_calculation": ["r²SCAN+D3 single point, 10 runs: from 3 s (4 atoms, 9×9×9 k-mesh, light settings) to 27 s (8 atoms, 864 k-points, spin-polarised) on 4 vCPUs, summing to 1.8 min.", "r²SCAN+D3 single point (8 atoms, 1,323 k-points, spin-polarised): 10 s on 16 vCPUs (Intel Xeon).", "r²SCAN+D3 relaxation (4 atoms, 9×9×9 k-mesh, spin-polarised, 5 steps): 9 s on 4 vCPUs (Intel Xeon).", "r²SCAN+D3 relaxation, 3 runs (spin-polarised): from 9 s (8 atoms, 864 k-points, 7 steps) to 15 s (8 atoms, 500 k-points, 7 steps) on 16 vCPUs, summing to 35 s.", "r²SCAN+D3 single point (4 atoms, 9×9×9 k-mesh, spin-polarised, light settings): 11 s on 4 vCPUs (AMD EPYC).", "r²SCAN+D3 single point with band energies, 2 runs (4 atoms, 17×17×17 k-mesh, spin-polarised): 8 s (bands at 5 k-points) and 15 s (bands at 145 k-points) on 4 vCPUs (Intel Xeon).", "s-dftd3, D3 dispersion energies at several volumes (4 atoms): 1 s on 4 vCPUs (Intel Xeon).", "Together these used 22 vCPU-minutes."]}}